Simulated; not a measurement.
{"formula": "TlBe2PuF8", "space_group": "P-1", "property": "magnetic ground state among collinear orders", "method": {"name": "r²SCAN+U (U = 1 eV on Pu)", "program": "dft", "known_error": "Our tests don't give its error for the magnetic order of a compound of Np or Pu, and it can choose the wrong order, or give one to a crystal that really has none."}, "notes": ["The moments are spins alone, and a site's is that within a sphere whose radius is about 0.4 of its atom's shortest bond.", "The values with spin–orbit coupling rest on a further run, with no atom moved and the spins started along c. All the others leave it out. A small change in an actinide's spin doesn't show that the coupling matters little.", "The moments on plutonium are the spins alone, without the orbital moment, which opposes the spin and is usually as large or larger. The real moments on plutonium, and their order, may be quite different, or they may vanish. With five 5f electrons plutonium's real moment is about 1 μB at most, and with six it is zero, so a larger spin here doesn't mean a larger real moment.", "With spin–orbit coupling a gap in r²SCAN+U is usually too narrow, so it needn't be nearer the real one than the gap without."], "caution": "Some of these results are doubtful; see the notes after them.", "values": {"magnetic_order": "ferromagnetic", "kind_of_order_is_decided_in_this_method": false, "net_moment_μB_per_formula_unit": 5.0, "magnetisation_T": 0.33, "site_moments_μB": {"Pu": 4.41}, "with_spin_orbit": {"sizes_of_spin_moments_μB": {"Pu": 4.27}, "net_spin_moment_μB_per_formula_unit": 4.86}, "without_it_on_the_same_k_points": {"sizes_of_spin_moments_μB": {"Pu": 4.41}, "net_spin_moment_μB_per_formula_unit": 5.0}, "list_of_orders": [{"order": "spins opposed in all of the Pu–Pu pairs at 4.40 Å, all at 4.91 Å and none at 9.22 Å", "energy_meV_per_magnetic_atom": -0.1}, {"order": "spins opposed in none of the Pu–Pu pairs at 4.40 Å, none at 4.91 Å and all at 9.22 Å", "energy_meV_per_magnetic_atom": 0.0}, {"order": "parallel spins", "energy_meV_per_magnetic_atom": 0}, {"order": "spins opposed in none of the Pu–Pu pairs at 4.40 Å, all at 4.91 Å and all at 9.22 Å", "energy_meV_per_magnetic_atom": 0.0}]}, "structure": {"cell": {"a": 4.397, "b": 4.908, "c": 9.216, "alpha": 96.07, "beta": 96.26, "gamma": 115.54}, "sites": [["Tl", "1a", 0, 0, 0], ["Be", "2i", 0.4783, 0.8124, 0.2718], ["Pu", "1g", 0, 0.5, 0.5], ["F", "2i", 0.2044, 0.8685, 0.7082], ["F", "2i", 0.2128, 0.8764, 0.3532], ["F", "2i", 0.3567, 0.67, 0.113], ["F", "2i", 0.4607, 0.4058, 0.6242]], "relaxed_in": "r²SCAN+U (U = 1 eV on Pu)", "starting_structure": "a calculated one from the Alexandria database"}, "ground_state": {"method": "r²SCAN+U", "program": "dft", "energy_above_hull_meV_per_atom": 67}, "notes_on_the_results": {"notes": ["By their coarse meshes of k-points, the list's energies can be several meV off.", "The lowest orders that were compared lie within 1 meV per magnetic atom of each other, so in this method the crystal would order only below about 10 K, if at all, unless other pairs of spins couple more strongly.", "The crystal's relaxation began in space group R-3 with 12 atoms in the primitive cell, and didn't keep that symmetry.", "The magnetic order is undecided, since the lowest states are too close to rank with confidence. One of them has opposed spins and no net moment, and the values are for another.", "This is the lowest state found from 12 collinear starts. The list's distances and energies, per Pu, are from rougher runs with fewer k-points, on the structure relaxed from parallel spins. With the full k-points, and relaxed only where that promised a gain, the best other state lies within 0.1 meV per Pu of it. The gap depends on the order: in r²SCAN+U and on the same k-points, another state, with opposed spins and no net moment, has a gap that is 0.07 eV wider. The list leaves out further states, from 0.0 up.", "The electrons with a U may settle in several states, and this is the lowest that a search found in this cell. The orbitals with a U have less symmetry than the starting structure, and the atoms were free to follow. An order of f orbitals can distort a crystal far more here than it really does."]}}